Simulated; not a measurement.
{"formula": "Ba12In3O4", "space_group": "Im-3", "property": "vacancy", "of": {"defect": "O vacancy", "charge": 0}, "method": {"name": "r²SCAN+rVV10 supercell, relaxed in a fixed cell", "program": "dft", "known_error": "In 25 pure metals the vacancy's energy was 0.3 eV from the measured one on average and up to 1.1 eV off, and O's in twelve oxides 0.8 eV and up to 1.9; no alloy or metallic compound was checked, and of magnetic compounds only two oxides, whose O vacancies were 0.3 and 0.9 eV too high."}, "structure": {"cell": {"a": 10.962}, "sites": [["Ba", "24g", 0, 0.2431, 0.2658], ["In", "6b", 0, 0.5, 0.5], ["O", "8c", 0.25, 0.25, 0.25]], "relaxed_in": "r²SCAN+rVV10", "starting_structure": "a calculated one from the Alexandria database"}, "values": {"formation_energy_with_its_atom_put_in_its_element_eV": null, "element_as": null, "change_of_net_moment_muB": null}, "ground_state": {"method": "r²SCAN+rVV10", "program": "dft", "energy_above_hull_meV_per_atom": 20, "magnetic_order": "none"}, "notes_on_the_results": {"notes": ["Its energy isn't settled. Of the 44 atoms over 5.5 Å away, it moves 14 by more than the 0.5 Å that is allowed. The largest such move is Ba's 0.57 Å, so the supercell may be too small for it, or the crystal unstable. The crystal itself has a lower form, into which the defect lets it relax. With the atom put back, the supercell of 57 atoms relaxes to 5 meV per atom under the crystal, or 0.29 eV in all. There Ba has moved furthest, by 0.52 Å, and to within 0.1 Å the space group is Immm. In a metal, so small a gain may come from the sampling of k-points. In a supercell of 57 atoms that repeats every 11.0 Å, the calculation gave 6.26 eV for the vacancy, against O₂ molecules. The vacancy is set against the supercell relaxed without it, which lies 0.29 eV under the undistorted crystal. A lone vacancy's energy in this crystal may be very different, so nothing here counts as a value. A learned potential (PET-OMat) finds the crystal itself ready to distort, as DFT does, so DFT started from the undistorted crystal. Other minima weren't looked for, and one may be lower."]}, "run_times": {"this_property": ["The learned potential PET-OMat, relaxations of a supercell with a vacancy (56 atoms, 1 defect position): 67 s on 16 vCPUs (AMD EPYC).", "r²SCAN+rVV10 relaxation in a fixed cell, 2 runs (9 k-points): 56 s (57 atoms, 5 steps) and 96 s (56 atoms, 9 steps) on 16 vCPUs (Intel Xeon).", "r²SCAN+rVV10 single point, 3 runs: from 14 s (19 atoms, 6×6×6 k-mesh) to 4.3 min (56 atoms, 72 k-points) on 16 vCPUs (Intel Xeon), summing to 8.2 min.", "r²SCAN+rVV10 single point (19 atoms, 3×3×3 k-mesh): 17 s on 4 vCPUs (Intel Xeon Platinum 8375C).", "Together these used 3.2 vCPU-hours.", "Its runs, timed or not, include those on the perfect crystal, but not any shared ones behind its element's energy."]}}